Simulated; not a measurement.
{"formula": "K3V(PO4)2", "space_group": "P-3m1", "property": "refractive index and optical absorption", "method": {"name": "r²SCAN+U by independent particles, moved to HSE06's gap, without excitons, local fields, phonons or spin–orbit coupling", "program": "dft", "known_error": "We have no test on magnets, and in our tests on 54 other crystals with direct gaps over 1.2 eV, it missed the refractive index measured below the gap by 3% on average."}, "notes": ["The onsets share the error of HSE06's gap. In our tests on seven magnetic oxides of Ti or V, HSE06's gap was 0.9 to 2.2 eV wider than the measured one.", "The remaining notes are on the crystal's structure and ground state.", "In our tests on oxides, the gap in r²SCAN with a U missed measured ones by 0.5 eV on average, and was about as often too wide as too narrow.", "r²SCAN+U can choose the wrong magnetic order, or give one to a crystal that really has none."], "caution": "Some of these results are doubtful; see the notes after them.", "values": {"refractive_index_at_long_wavelengths": 1.67, "electronic_permittivity": 2.78, "refractive_index_at_589_nm": 1.69, "refractive_index_at_589_nm_by_polarisation": {"across c": 1.7, "along c": 1.68}, "birefringence_at_long_wavelengths": 0.018, "birefringence_at_589_nm": 0.024, "abbe_number": 36, "onset_of_direct_absorption_at_1_per_μm_eV": 3.34, "onset_above_band_gap_eV": 0.29, "onset_of_direct_absorption_at_10_per_μm_eV": 4.55, "direct_absorption_at_589_nm_per_μm": 0, "efficiency_of_an_ideal_solar_cell_0.5_μm_thick_by_direct_absorption_percent": 1.1}, "structure": {"cell": {"a": 5.393, "c": 7.494}, "sites": [["K", "1a", 0, 0, 0], ["K", "2d", "1/3", "2/3", 0.2706], ["V", "1b", 0, 0, 0.5], ["P", "2d", "1/3", "2/3", 0.7258], ["O", "2d", "1/3", "2/3", 0.9266], ["O", "6i", 0.1771, 0.8229, 0.6552]], "relaxed_in": "r²SCAN+U (U = 1 eV on V)", "starting_structure": "a calculated one from the Alexandria database"}, "ground_state": {"method": "r²SCAN+U", "program": "dft", "energy_above_hull_meV_per_atom": 16, "magnetic_order": "antiferromagnetic"}, "notes_on_the_results": {"notes": ["Every transition is moved up by 1.65 eV, which makes the least direct gap 3.27 eV, as in HSE06. The band gap in HSE06 is 3.05 eV, and without phonons nothing is absorbed between the two.", "The transition across r²SCAN+U's least direct gap is forbidden or nearly so: its Kane energy 2|p|²/m is under 0.01 eV. No transition at that point up to 3.0 eV higher has a mean Kane energy of 1 eV.", "Some polarisation reaches 1 per μm at 3.33 eV, but from 3.64 to 4.30 eV none does, and only at 4.33 eV do they all. By axis, it is first reached at 3.34 eV across c and 4.31 eV along c. In between, the strongest absorption falls back to 0.00 per μm, at 3.79 eV.", "Up to 10 eV, the mean ε₂, smoothed by 0.1 eV, has 7 peaks, of which the lowest in energy and the most prominent are 0.19 at 3.5 eV, 0.93 at 4.7 eV, 1.4 at 8.3 eV and 1.6 at 9.3 eV.", "Sunlight (AM1.5G) offers 1.6 mA/cm² above the band gap of 3.05 eV, of which a film 500 nm thick on a mirror, with no reflection at its front, absorbs 0.4 by direct transitions. With only the radiative loss of a perfect absorber with that gap, a film's efficiency would be 1.1%. That is as uncertain as the absorption near the edge.", "The shift exceeds the gap that it corrects, so the strength of the absorption near the edge is uncertain. Where that absorption is strong, the index is uncertain too, even at long wavelengths. In a magnet one shift for all transitions is crude, and those within an ion's own shell, which colour many such crystals, are missing.", "The order of its spins splits polarisations that the given structure makes alike, so the spread of the onsets is unsure, and the birefringence may owe something to that order.", "A weaker band lies below the main absorption, and the onset at 1 per μm may be either's.", "The remaining notes are on the crystal's structure and ground state.", "The crystal lies 16 meV per atom above another structure of this formula, in space group P2_1/c."]}, "run_times": {"this_property": ["HSE06 single point with band energies (28 atoms, 30 k-points, bands at 7 k-points, spin-polarised): 74 s on 16 vCPUs (AMD EPYC).", "r²SCAN+U single point with independent-particle optics (28 atoms, 144 k-points, 190 bands, k·p interpolation between the k-points, spin-polarised): 84 s on 16 vCPUs (AMD EPYC).", "r²SCAN+U single point with independent-particle optics (28 atoms, 144 k-points, 1 k-point for the optics, 50 empty bands, spin-polarised): 23 s on 16 vCPUs (AMD EPYC).", "Together these used 48 vCPU-minutes."]}}